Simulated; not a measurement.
{"series": "ZrO2 with 4 Ce on cation sites, in a cell of 32 formula units, stress-free", "what_changes": "the dopants' arrangement", "about": "These values are gathered from the members' own records, and the series may have further members that aren't given here. A pair of members is compared in the methods that have both. The methods disagree on it if two put it in opposite orders, each by more than any stated margin, and it's otherwise too close to tell if one is within that margin. Signs are counted likewise. A percentage is null where the mean size is within the margin. Agreement between methods doesn't show that they're right.", "quantities": [{"quantity": "the monoclinic (P2₁/c) phase's energy over the polar phase's, in meV per formula unit", "methods_and_checks": ["DFT, from structures that the learned potential PET-MAD proposed. Each semilocal functional has its own relaxations, and any other method is a single point on those of r²SCAN+rVV10. The nearest checks against measurements follow, for r²SCAN+rVV10. The tetragonal phase's energy over the monoclinic's at 0 K, against the heats of that change in hot HfO2 and ZrO2: 28% too high on 2 values (mark 30%); the change is 98% off. This missed our marks. Whether the dopants with which one lab found a high remanent polarisation (Y, La, Sr, Ba, Nd, Sm and Er) favour polar over monoclinic HfO2, at 6.25%, more than those with a low one (Al, Ga, In, Mg, Co and Ni): 42 of 42 pairs go the right way. This met our marks. The order within either group wasn't tested. Which way HfO2's phases move with more Y, Sr, Ba, Mg or Ce, against experiment: 5 of 6 go the right way. This met our marks. The wrong one is Mg's."], "members": [{"member": "in quasi-random arrangement 1", "r²SCAN+rVV10": -7.3, "r²SCAN": -25.3, "PBEsol": -27.6, "LDA": -11.8, "HSE06": -42.7}, {"member": "in quasi-random arrangement 2", "r²SCAN+rVV10": -4.9, "r²SCAN": -22.9, "PBEsol": -24.9, "LDA": -8.8, "HSE06": -40.0}, {"member": "in quasi-random arrangement 3", "r²SCAN+rVV10": -9.4, "r²SCAN": -26.6, "PBEsol": -29.3, "LDA": -13.9, "HSE06": -39.4}, {"member": "clustered on neighbouring sites", "r²SCAN+rVV10": -7.5, "r²SCAN": -24.6, "PBEsol": -26.5, "LDA": -10.7, "HSE06": -36.9}, {"member": "filling adjacent cation planes in turn, normal to the polar phase's a axis", "r²SCAN+rVV10": -16.3, "r²SCAN": -32.0, "PBEsol": -35.1, "LDA": -21.3, "HSE06": -44.1}, {"member": "filling adjacent cation planes in turn, normal to the polar phase's b axis", "note": "Its own record lists a doubt. In r²SCAN, the monoclinic phase distorted past our own limits for counting it as that phase.", "r²SCAN+rVV10": -6.6, "PBEsol": -24.6, "LDA": -9.5, "HSE06": -32.2}, {"member": "filling adjacent cation planes in turn, normal to the polar phase's c axis", "r²SCAN+rVV10": -7.5, "r²SCAN": -23.9, "PBEsol": -25.9, "LDA": -9.9, "HSE06": -35.8}], "agreement": {"margin": 2.0, "all methods": {"on_each_member's_sign": {"agree": 7, "disagree": 0}, "on_each_pair's_order": {"agree": 7, "disagree": 3, "too_close_to_tell": 11}}, "PBEsol against r²SCAN+rVV10": {"on_each_member's_sign": {"agree": 7, "disagree": 0}, "on_each_pair's_order": {"agree": 9, "disagree": 0, "too_close_to_tell": 12}, "mean_difference": -19.2, "mean_absolute_difference_as_percent_of_the_mean_size": 225.9, "mean_absolute_difference_in_changes_between_members_as_percent_of_their_mean_size": 28.0}, "LDA against r²SCAN+rVV10": {"on_each_member's_sign": {"agree": 7, "disagree": 0}, "on_each_pair's_order": {"agree": 10, "disagree": 0, "too_close_to_tell": 11}, "mean_difference": -3.77, "mean_absolute_difference_as_percent_of_the_mean_size": 44.4, "mean_absolute_difference_in_changes_between_members_as_percent_of_their_mean_size": 30.8}, "HSE06 against r²SCAN+rVV10": {"on_each_member's_sign": {"agree": 7, "disagree": 0}, "on_each_pair's_order": {"agree": 7, "disagree": 3, "too_close_to_tell": 11}, "mean_difference": -30.2, "mean_absolute_difference_as_percent_of_the_mean_size": 355.6, "mean_absolute_difference_in_changes_between_members_as_percent_of_their_mean_size": 114.3}, "r²SCAN against r²SCAN+rVV10": {"on_each_member's_sign": {"agree": 6, "disagree": 0}, "on_each_pair's_order": {"agree": 7, "disagree": 0, "too_close_to_tell": 8}, "mean_difference": -17.1, "mean_absolute_difference_as_percent_of_the_mean_size": 193.6, "mean_absolute_difference_in_changes_between_members_as_percent_of_their_mean_size": 25.9}}}, {"quantity": "the tetragonal (P4₂/nmc) phase's energy over the polar phase's, in meV per formula unit", "methods_and_checks": ["DFT, from structures that the learned potential PET-MAD proposed. Each semilocal functional has its own relaxations, and any other method is a single point on those of r²SCAN+rVV10. The nearest checks against measurements follow, for r²SCAN+rVV10. The tetragonal phase's energy over the monoclinic's at 0 K, against the heats of that change in hot HfO2 and ZrO2: 28% too high on 2 values (mark 30%); the change is 98% off. This missed our marks. Whether the dopants with which one lab found a high remanent polarisation (Y, La, Sr, Ba, Nd, Sm and Er) favour polar over monoclinic HfO2, at 6.25%, more than those with a low one (Al, Ga, In, Mg, Co and Ni): 42 of 42 pairs go the right way. This met our marks. The order within either group wasn't tested. Which way HfO2's phases move with more Y, Sr, Ba, Mg or Ce, against experiment: 5 of 6 go the right way. This met our marks. The wrong one is Mg's."], "members": [{"member": "in quasi-random arrangement 1", "r²SCAN+rVV10": 7.2, "r²SCAN": 13.2, "PBEsol": 4.1, "LDA": -16.1, "HSE06": 14.8}, {"member": "in quasi-random arrangement 2", "r²SCAN+rVV10": 5.3, "r²SCAN": 11.0, "PBEsol": 2.1, "LDA": -17.8, "HSE06": 12.6}, {"member": "in quasi-random arrangement 3", "r²SCAN+rVV10": 3.6, "r²SCAN": 9.6, "PBEsol": 0.7, "LDA": -19.8, "HSE06": 11.4}, {"member": "clustered on neighbouring sites", "r²SCAN+rVV10": 7.1, "r²SCAN": 12.6, "PBEsol": 4.3, "LDA": -14.1, "HSE06": 14.8}, {"member": "filling adjacent cation planes in turn, normal to the polar phase's a axis", "r²SCAN+rVV10": 9.6, "r²SCAN": 15.1, "PBEsol": 5.9, "LDA": -14.3, "HSE06": 15.5}, {"member": "filling adjacent cation planes in turn, normal to the polar phase's b axis", "r²SCAN+rVV10": 5.7, "r²SCAN": 11.1, "PBEsol": 3.0, "LDA": -14.7, "HSE06": 13.0}, {"member": "filling adjacent cation planes in turn, normal to the polar phase's c axis", "r²SCAN+rVV10": 1.1, "r²SCAN": 6.5, "PBEsol": -1.4, "LDA": -19.5, "HSE06": 9.2}], "agreement": {"margin": 2.0, "all methods": {"on_each_member's_sign": {"agree": 0, "disagree": 7}, "on_each_pair's_order": {"agree": 8, "disagree": 0, "too_close_to_tell": 13}}, "r²SCAN against r²SCAN+rVV10": {"on_each_member's_sign": {"agree": 6, "disagree": 0, "too_close_to_tell": 1}, "on_each_pair's_order": {"agree": 12, "disagree": 0, "too_close_to_tell": 9}, "mean_difference": 5.64, "mean_absolute_difference_as_percent_of_the_mean_size": 99.7, "mean_absolute_difference_in_changes_between_members_as_percent_of_their_mean_size": 9.3}, "PBEsol against r²SCAN+rVV10": {"on_each_member's_sign": {"agree": 5, "disagree": 0, "too_close_to_tell": 2}, "on_each_pair's_order": {"agree": 12, "disagree": 0, "too_close_to_tell": 9}, "mean_difference": -2.99, "mean_absolute_difference_as_percent_of_the_mean_size": 52.8, "mean_absolute_difference_in_changes_between_members_as_percent_of_their_mean_size": 14.2}, "LDA against r²SCAN+rVV10": {"on_each_member's_sign": {"agree": 0, "disagree": 6, "too_close_to_tell": 1}, "on_each_pair's_order": {"agree": 9, "disagree": 0, "too_close_to_tell": 12}, "mean_difference": -22.3, "mean_absolute_difference_as_percent_of_the_mean_size": 393.7, "mean_absolute_difference_in_changes_between_members_as_percent_of_their_mean_size": 52.8}, "HSE06 against r²SCAN+rVV10": {"on_each_member's_sign": {"agree": 6, "disagree": 0, "too_close_to_tell": 1}, "on_each_pair's_order": {"agree": 11, "disagree": 0, "too_close_to_tell": 10}, "mean_difference": 7.39, "mean_absolute_difference_as_percent_of_the_mean_size": 130.6, "mean_absolute_difference_in_changes_between_members_as_percent_of_their_mean_size": 23.2}}}, {"quantity": "the polar phase's gap, in eV", "methods_and_checks": ["DFT, from structures that the learned potential PET-MAD proposed. Each semilocal functional has its own relaxations, and any other method is a single point on those of r²SCAN+rVV10. The gap counts a defect's level. The nearest checks against measurements follow. The HSE06 gap, against a film of Hf0.5Zr0.5O2: 6% too high on 1 value (mark 10%). This met our marks."], "members": [{"member": "in quasi-random arrangement 1", "r²SCAN+rVV10": 2.3, "r²SCAN": 2.27, "PBEsol": 2.03, "LDA": 2.08, "HSE06": 3.87}, {"member": "in quasi-random arrangement 2", "r²SCAN+rVV10": 2.31, "r²SCAN": 2.27, "PBEsol": 2.03, "LDA": 2.08, "HSE06": 3.87}, {"member": "in quasi-random arrangement 3", "r²SCAN+rVV10": 2.32, "r²SCAN": 2.28, "PBEsol": 2.05, "LDA": 2.1, "HSE06": 3.91}, {"member": "clustered on neighbouring sites", "r²SCAN+rVV10": 2.32, "r²SCAN": 2.28, "PBEsol": 2.04, "LDA": 2.09, "HSE06": 3.87}, {"member": "filling adjacent cation planes in turn, normal to the polar phase's a axis", "r²SCAN+rVV10": 2.28, "r²SCAN": 2.24, "PBEsol": 2.0, "LDA": 2.07, "HSE06": 3.85}, {"member": "filling adjacent cation planes in turn, normal to the polar phase's b axis", "r²SCAN+rVV10": 2.34, "r²SCAN": 2.3, "PBEsol": 2.06, "LDA": 2.12, "HSE06": 3.89}, {"member": "filling adjacent cation planes in turn, normal to the polar phase's c axis", "r²SCAN+rVV10": 2.32, "r²SCAN": 2.28, "PBEsol": 2.04, "LDA": 2.1, "HSE06": 3.87}], "agreement": {"margin": 0.03, "all methods": {"on_each_member's_sign": {"agree": 7, "disagree": 0}, "on_each_pair's_order": {"agree": 1, "disagree": 0, "too_close_to_tell": 20}}, "r²SCAN against r²SCAN+rVV10": {"on_each_member's_sign": {"agree": 7, "disagree": 0}, "on_each_pair's_order": {"agree": 4, "disagree": 0, "too_close_to_tell": 17}, "mean_difference": -0.0386, "mean_absolute_difference_as_percent_of_the_mean_size": 1.7, "mean_absolute_difference_in_changes_between_members_as_percent_of_their_mean_size": null}, "PBEsol against r²SCAN+rVV10": {"on_each_member's_sign": {"agree": 7, "disagree": 0}, "on_each_pair's_order": {"agree": 4, "disagree": 0, "too_close_to_tell": 17}, "mean_difference": -0.277, "mean_absolute_difference_as_percent_of_the_mean_size": 12.0, "mean_absolute_difference_in_changes_between_members_as_percent_of_their_mean_size": null}, "LDA against r²SCAN+rVV10": {"on_each_member's_sign": {"agree": 7, "disagree": 0}, "on_each_pair's_order": {"agree": 2, "disagree": 0, "too_close_to_tell": 19}, "mean_difference": -0.221, "mean_absolute_difference_as_percent_of_the_mean_size": 9.6, "mean_absolute_difference_in_changes_between_members_as_percent_of_their_mean_size": null}, "HSE06 against r²SCAN+rVV10": {"on_each_member's_sign": {"agree": 7, "disagree": 0}, "on_each_pair's_order": {"agree": 2, "disagree": 0, "too_close_to_tell": 19}, "mean_difference": 1.56, "mean_absolute_difference_as_percent_of_the_mean_size": 67.6, "mean_absolute_difference_in_changes_between_members_as_percent_of_their_mean_size": null}}}, {"quantity": "the barrier to uniform reversal by the tetragonal structure, in meV per formula unit", "methods_and_checks": ["DFT, from structures that the learned potential PET-MAD proposed. Each semilocal functional has its own relaxations, and any other method is a single point on those of r²SCAN+rVV10. A barrier is its top over the starting state, so it leaves out the larger climb from any lower structure on the way. Barriers have no measured values. The nearest checks against measurements follow, for r²SCAN+rVV10. The steepest slope of a uniform reversal's energy against its polarisation, on the route where it's least, against the coercive fields along c of (111) HfO2 films with Ce, Y or Zr: 7.7 times as large on 5 values (mark 50%). This missed our marks. Films switch by nuclei and moving walls."], "members": [{"member": "in quasi-random arrangement 1", "r²SCAN+rVV10": 24.3, "r²SCAN": 24.5, "PBEsol": 22.3, "LDA": 18.5, "HSE06": 24.3}, {"member": "in quasi-random arrangement 2", "r²SCAN+rVV10": 21.7, "r²SCAN": 21.7, "PBEsol": 19.5, "LDA": 15.0, "HSE06": 21.4}, {"member": "in quasi-random arrangement 3", "r²SCAN+rVV10": 22.0, "r²SCAN": 22.0, "PBEsol": 20.0, "LDA": 16.5, "HSE06": 21.7}, {"member": "clustered on neighbouring sites", "r²SCAN+rVV10": 21.6, "r²SCAN": 22.0, "PBEsol": 19.5, "LDA": 14.4, "HSE06": 22.3}, {"member": "filling adjacent cation planes in turn, normal to the polar phase's a axis", "r²SCAN+rVV10": 25.3, "r²SCAN": 24.9, "PBEsol": 22.3, "LDA": 17.8, "HSE06": 23.7}, {"member": "filling adjacent cation planes in turn, normal to the polar phase's b axis", "r²SCAN+rVV10": 21.0, "r²SCAN": 21.2, "PBEsol": 19.0, "LDA": 14.8, "HSE06": 21.4}, {"member": "filling adjacent cation planes in turn, normal to the polar phase's c axis", "r²SCAN+rVV10": 16.6, "r²SCAN": 17.0, "PBEsol": 14.5, "LDA": 9.0, "HSE06": 17.8}], "agreement": {"margin": 2.0, "all methods": {"on_each_member's_sign": {"agree": 7, "disagree": 0}, "on_each_pair's_order": {"agree": 10, "disagree": 0, "too_close_to_tell": 11}}, "r²SCAN against r²SCAN+rVV10": {"on_each_member's_sign": {"agree": 7, "disagree": 0}, "on_each_pair's_order": {"agree": 14, "disagree": 0, "too_close_to_tell": 7}, "mean_difference": 0.114, "mean_absolute_difference_as_percent_of_the_mean_size": 1.0, "mean_absolute_difference_in_changes_between_members_as_percent_of_their_mean_size": 10.3}, "PBEsol against r²SCAN+rVV10": {"on_each_member's_sign": {"agree": 7, "disagree": 0}, "on_each_pair's_order": {"agree": 14, "disagree": 0, "too_close_to_tell": 7}, "mean_difference": -2.2, "mean_absolute_difference_as_percent_of_the_mean_size": 10.1, "mean_absolute_difference_in_changes_between_members_as_percent_of_their_mean_size": 10.6}, "LDA against r²SCAN+rVV10": {"on_each_member's_sign": {"agree": 7, "disagree": 0}, "on_each_pair's_order": {"agree": 12, "disagree": 0, "too_close_to_tell": 9}, "mean_difference": -6.64, "mean_absolute_difference_as_percent_of_the_mean_size": 30.5, "mean_absolute_difference_in_changes_between_members_as_percent_of_their_mean_size": 32.3}, "HSE06 against r²SCAN+rVV10": {"on_each_member's_sign": {"agree": 7, "disagree": 0}, "on_each_pair's_order": {"agree": 11, "disagree": 0, "too_close_to_tell": 10}, "mean_difference": 0.0143, "mean_absolute_difference_as_percent_of_the_mean_size": 3.0, "mean_absolute_difference_in_changes_between_members_as_percent_of_their_mean_size": 33.5}}}, {"quantity": "the barrier to uniform reversal across the cation planes, in meV per formula unit", "methods_and_checks": ["DFT, from structures that the learned potential PET-MAD proposed. Each semilocal functional has its own relaxations, and any other method is a single point on those of r²SCAN+rVV10. A barrier is its top over the starting state, so it leaves out the larger climb from any lower structure on the way. Barriers have no measured values. The nearest checks against measurements follow, for r²SCAN+rVV10. The steepest slope of a uniform reversal's energy against its polarisation, on the route where it's least, against the coercive fields along c of (111) HfO2 films with Ce, Y or Zr: 7.7 times as large on 5 values (mark 50%). This missed our marks. Films switch by nuclei and moving walls."], "members": [{"member": "in quasi-random arrangement 1", "r²SCAN+rVV10": 129.2, "r²SCAN": 141.9, "PBEsol": 135.1, "LDA": 133.5, "HSE06": 162.0}, {"member": "in quasi-random arrangement 2", "r²SCAN+rVV10": 125.3, "r²SCAN": 137.7, "PBEsol": 130.5, "LDA": 128.5, "HSE06": 157.7}, {"member": "in quasi-random arrangement 3", "r²SCAN+rVV10": 126.0, "r²SCAN": 138.7, "PBEsol": 131.6, "LDA": 129.7, "HSE06": 159.2}, {"member": "clustered on neighbouring sites", "r²SCAN+rVV10": 131.4, "r²SCAN": 144.8, "PBEsol": 137.0, "LDA": 134.1, "HSE06": 165.4}, {"member": "filling adjacent cation planes in turn, normal to the polar phase's a axis", "r²SCAN+rVV10": 124.2, "r²SCAN": 136.6, "PBEsol": 130.8, "LDA": 128.5, "HSE06": 156.9}, {"member": "filling adjacent cation planes in turn, normal to the polar phase's b axis", "r²SCAN+rVV10": 129.5, "r²SCAN": 142.8, "PBEsol": 136.4, "LDA": 134.7, "HSE06": 164.0}, {"member": "filling adjacent cation planes in turn, normal to the polar phase's c axis", "r²SCAN+rVV10": 129.7, "r²SCAN": 143.4, "PBEsol": 136.1, "LDA": 133.1, "HSE06": 164.5}], "agreement": {"margin": 2.0, "all methods": {"on_each_member's_sign": {"agree": 7, "disagree": 0}, "on_each_pair's_order": {"agree": 12, "disagree": 0, "too_close_to_tell": 9}}, "r²SCAN against r²SCAN+rVV10": {"on_each_member's_sign": {"agree": 7, "disagree": 0}, "on_each_pair's_order": {"agree": 13, "disagree": 0, "too_close_to_tell": 8}, "mean_difference": 12.9, "mean_absolute_difference_as_percent_of_the_mean_size": 10.1, "mean_absolute_difference_in_changes_between_members_as_percent_of_their_mean_size": 19.2}, "PBEsol against r²SCAN+rVV10": {"on_each_member's_sign": {"agree": 7, "disagree": 0}, "on_each_pair's_order": {"agree": 12, "disagree": 0, "too_close_to_tell": 9}, "mean_difference": 6.03, "mean_absolute_difference_as_percent_of_the_mean_size": 4.7, "mean_absolute_difference_in_changes_between_members_as_percent_of_their_mean_size": 23.3}, "LDA against r²SCAN+rVV10": {"on_each_member's_sign": {"agree": 7, "disagree": 0}, "on_each_pair's_order": {"agree": 12, "disagree": 0, "too_close_to_tell": 9}, "mean_difference": 3.83, "mean_absolute_difference_as_percent_of_the_mean_size": 3.0, "mean_absolute_difference_in_changes_between_members_as_percent_of_their_mean_size": 31.3}, "HSE06 against r²SCAN+rVV10": {"on_each_member's_sign": {"agree": 7, "disagree": 0}, "on_each_pair's_order": {"agree": 13, "disagree": 0, "too_close_to_tell": 8}, "mean_difference": 33.5, "mean_absolute_difference_as_percent_of_the_mean_size": 26.2, "mean_absolute_difference_in_changes_between_members_as_percent_of_their_mean_size": 35.4}}}, {"quantity": "the barrier on the lowest free path found, in meV per formula unit", "methods_and_checks": ["DFT, from structures that the learned potential PET-MAD proposed. Each semilocal functional has its own relaxations, and any other method is a single point on those of r²SCAN+rVV10. A barrier is its top over the starting state, so it leaves out the larger climb from any lower structure on the way. On a free path the rows of atoms needn't reverse in step, so its barrier depends on the cell's size. The main method is r²SCAN+rVV10. The other methods have only the saddle that is highest in the main one. Barriers have no measured values. The nearest checks against measurements follow, for r²SCAN+rVV10. The steepest slope of a uniform reversal's energy against its polarisation, on the route where it's least, against the coercive fields along c of (111) HfO2 films with Ce, Y or Zr: 7.7 times as large on 5 values (mark 50%). This missed our marks. Films switch by nuclei and moving walls."], "members": [{"member": "in quasi-random arrangement 1", "r²SCAN+rVV10": 22.0, "r²SCAN": 22.5, "PBEsol": 19.9, "LDA": 14.7, "HSE06": 22.3}, {"member": "in quasi-random arrangement 2", "note": "Its rows are in step at its top.", "r²SCAN+rVV10": 19.9, "r²SCAN": 20.1, "PBEsol": 17.3, "LDA": 12.7, "HSE06": 20.1}, {"member": "in quasi-random arrangement 3", "r²SCAN+rVV10": 17.6, "r²SCAN": 18.4, "PBEsol": 15.5, "LDA": 9.7, "HSE06": 18.8}, {"member": "clustered on neighbouring sites", "r²SCAN+rVV10": 20.5, "r²SCAN": 21.2, "PBEsol": 18.4, "LDA": 13.0, "HSE06": 21.6}, {"member": "filling adjacent cation planes in turn, normal to the polar phase's a axis", "r²SCAN+rVV10": 22.3, "r²SCAN": 22.9, "PBEsol": 19.1, "LDA": 12.5, "HSE06": 22.2}, {"member": "filling adjacent cation planes in turn, normal to the polar phase's b axis", "r²SCAN+rVV10": 17.6, "r²SCAN": 18.8, "PBEsol": 15.2, "LDA": 8.8, "HSE06": 19.2}, {"member": "filling adjacent cation planes in turn, normal to the polar phase's c axis", "note": "Its rows are in step at its top.", "r²SCAN+rVV10": 16.2, "r²SCAN": 16.5, "PBEsol": 14.1, "LDA": 8.7, "HSE06": 17.3}], "agreement": {"margin": 2.0, "all methods": {"on_each_member's_sign": {"agree": 7, "disagree": 0}, "on_each_pair's_order": {"agree": 10, "disagree": 0, "too_close_to_tell": 11}}, "r²SCAN against r²SCAN+rVV10": {"on_each_member's_sign": {"agree": 7, "disagree": 0}, "on_each_pair's_order": {"agree": 12, "disagree": 0, "too_close_to_tell": 9}, "mean_difference": 0.614, "mean_absolute_difference_as_percent_of_the_mean_size": 3.2, "mean_absolute_difference_in_changes_between_members_as_percent_of_their_mean_size": 14.0}, "PBEsol against r²SCAN+rVV10": {"on_each_member's_sign": {"agree": 7, "disagree": 0}, "on_each_pair's_order": {"agree": 12, "disagree": 0, "too_close_to_tell": 9}, "mean_difference": -2.37, "mean_absolute_difference_as_percent_of_the_mean_size": 12.2, "mean_absolute_difference_in_changes_between_members_as_percent_of_their_mean_size": 15.3}, "LDA against r²SCAN+rVV10": {"on_each_member's_sign": {"agree": 7, "disagree": 0}, "on_each_pair's_order": {"agree": 12, "disagree": 0, "too_close_to_tell": 9}, "mean_difference": -8.0, "mean_absolute_difference_as_percent_of_the_mean_size": 41.1, "mean_absolute_difference_in_changes_between_members_as_percent_of_their_mean_size": 37.3}, "HSE06 against r²SCAN+rVV10": {"on_each_member's_sign": {"agree": 7, "disagree": 0}, "on_each_pair's_order": {"agree": 12, "disagree": 0, "too_close_to_tell": 9}, "mean_difference": 0.771, "mean_absolute_difference_as_percent_of_the_mean_size": 4.1, "mean_absolute_difference_in_changes_between_members_as_percent_of_their_mean_size": 26.3}}}, {"quantity": "the polarisation that reverses by the tetragonal structure, in μC/cm²", "methods_and_checks": ["DFT, from structures that the learned potential PET-MAD proposed. Each semilocal functional has its own relaxations, and any other method is a single point on those of r²SCAN+rVV10. The nearest checks against measurements follow, for r²SCAN+rVV10. The polarisation by the tetragonal route, against spontaneous ones inferred from Y-doped HfO2 films: 12% off on 3 values (mark 20%). This met our marks. That polarisation, against √3 times the remanent one of (111) HfO2 films with Ce, Y or Zr: 2.1 times as large on 5 values (mark 20%); the changes are 46% off; 2 of 2 go the right way. This missed our marks. A remanent value counts only the part of a film that is polar and switches."], "members": [{"member": "in quasi-random arrangement 1", "r²SCAN+rVV10": 47.7, "r²SCAN": 45.7, "PBEsol": 48.0, "LDA": 49.3}, {"member": "in quasi-random arrangement 2", "r²SCAN+rVV10": 47.9, "r²SCAN": 45.7, "PBEsol": 48.1, "LDA": 49.3}, {"member": "in quasi-random arrangement 3", "r²SCAN+rVV10": 48.0, "r²SCAN": 45.8, "PBEsol": 48.2, "LDA": 49.5}, {"member": "clustered on neighbouring sites", "r²SCAN+rVV10": 47.0, "r²SCAN": 45.0, "PBEsol": 47.3, "LDA": 48.4}, {"member": "filling adjacent cation planes in turn, normal to the polar phase's a axis", "r²SCAN+rVV10": 50.1, "r²SCAN": 47.6, "PBEsol": 50.0, "LDA": 51.7}, {"member": "filling adjacent cation planes in turn, normal to the polar phase's b axis", "r²SCAN+rVV10": 46.1, "r²SCAN": 44.1, "PBEsol": 46.3, "LDA": 47.1}, {"member": "filling adjacent cation planes in turn, normal to the polar phase's c axis", "r²SCAN+rVV10": 46.9, "r²SCAN": 44.7, "PBEsol": 47.1, "LDA": 48.2}], "agreement": {"margin": 0.3, "all methods": {"on_each_member's_sign": {"agree": 7, "disagree": 0}, "on_each_pair's_order": {"agree": 17, "disagree": 0, "too_close_to_tell": 4}}, "r²SCAN against r²SCAN+rVV10": {"on_each_member's_sign": {"agree": 7, "disagree": 0}, "on_each_pair's_order": {"agree": 17, "disagree": 0, "too_close_to_tell": 4}, "mean_difference": -2.16, "mean_absolute_difference_as_percent_of_the_mean_size": 4.5, "mean_absolute_difference_in_changes_between_members_as_percent_of_their_mean_size": 13.9}, "PBEsol against r²SCAN+rVV10": {"on_each_member's_sign": {"agree": 7, "disagree": 0}, "on_each_pair's_order": {"agree": 17, "disagree": 0, "too_close_to_tell": 4}, "mean_difference": 0.186, "mean_absolute_difference_as_percent_of_the_mean_size": 0.4, "mean_absolute_difference_in_changes_between_members_as_percent_of_their_mean_size": 9.3}, "LDA against r²SCAN+rVV10": {"on_each_member's_sign": {"agree": 7, "disagree": 0}, "on_each_pair's_order": {"agree": 17, "disagree": 0, "too_close_to_tell": 4}, "mean_difference": 1.4, "mean_absolute_difference_as_percent_of_the_mean_size": 2.9, "mean_absolute_difference_in_changes_between_members_as_percent_of_their_mean_size": 16.6}}}, {"quantity": "the polarisation that reverses across the cation planes, in μC/cm²", "methods_and_checks": ["DFT, from structures that the learned potential PET-MAD proposed. Each semilocal functional has its own relaxations, and any other method is a single point on those of r²SCAN+rVV10. The nearest checks against measurements follow, for r²SCAN+rVV10. The polarisation by the tetragonal route, against spontaneous ones inferred from Y-doped HfO2 films: 12% off on 3 values (mark 20%). This met our marks. That polarisation, against √3 times the remanent one of (111) HfO2 films with Ce, Y or Zr: 2.1 times as large on 5 values (mark 20%); the changes are 46% off; 2 of 2 go the right way. This missed our marks. A remanent value counts only the part of a film that is polar and switches."], "members": [{"member": "in quasi-random arrangement 1", "r²SCAN+rVV10": 70.7, "r²SCAN": 72.1, "PBEsol": 71.0, "LDA": 71.6}, {"member": "in quasi-random arrangement 2", "r²SCAN+rVV10": 69.9, "r²SCAN": 71.5, "PBEsol": 70.4, "LDA": 70.8}, {"member": "in quasi-random arrangement 3", "r²SCAN+rVV10": 70.5, "r²SCAN": 72.0, "PBEsol": 70.9, "LDA": 71.6}, {"member": "clustered on neighbouring sites", "r²SCAN+rVV10": 71.1, "r²SCAN": 72.5, "PBEsol": 71.5, "LDA": 72.2}, {"member": "filling adjacent cation planes in turn, normal to the polar phase's a axis", "r²SCAN+rVV10": 67.9, "r²SCAN": 69.8, "PBEsol": 68.7, "LDA": 68.7}, {"member": "filling adjacent cation planes in turn, normal to the polar phase's b axis", "r²SCAN+rVV10": 72.0, "r²SCAN": 73.4, "PBEsol": 72.5, "LDA": 73.6}, {"member": "filling adjacent cation planes in turn, normal to the polar phase's c axis", "r²SCAN+rVV10": 71.1, "r²SCAN": 72.7, "PBEsol": 71.6, "LDA": 72.3}], "agreement": {"margin": 0.3, "all methods": {"on_each_member's_sign": {"agree": 7, "disagree": 0}, "on_each_pair's_order": {"agree": 19, "disagree": 0, "too_close_to_tell": 2}}, "r²SCAN against r²SCAN+rVV10": {"on_each_member's_sign": {"agree": 7, "disagree": 0}, "on_each_pair's_order": {"agree": 19, "disagree": 0, "too_close_to_tell": 2}, "mean_difference": 1.54, "mean_absolute_difference_as_percent_of_the_mean_size": 2.2, "mean_absolute_difference_in_changes_between_members_as_percent_of_their_mean_size": 13.7}, "PBEsol against r²SCAN+rVV10": {"on_each_member's_sign": {"agree": 7, "disagree": 0}, "on_each_pair's_order": {"agree": 19, "disagree": 0, "too_close_to_tell": 2}, "mean_difference": 0.486, "mean_absolute_difference_as_percent_of_the_mean_size": 0.7, "mean_absolute_difference_in_changes_between_members_as_percent_of_their_mean_size": 11.8}, "LDA against r²SCAN+rVV10": {"on_each_member's_sign": {"agree": 7, "disagree": 0}, "on_each_pair's_order": {"agree": 19, "disagree": 0, "too_close_to_tell": 2}, "mean_difference": 1.09, "mean_absolute_difference_as_percent_of_the_mean_size": 1.5, "mean_absolute_difference_in_changes_between_members_as_percent_of_their_mean_size": 20.9}}}]}